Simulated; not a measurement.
{"formula": "ZnGa2Se4", "space_group": "I-4", "property": "point defect", "of": {"defect": "N on Se's site"}, "method": {"name": "HSE06 supercell at one k-point, with the atoms held where r²SCAN left them after a search in PBEsol, and corrected for its size", "program": "VASP 6.6.1, with our DFT code for the band gap and the permittivities, and pydefect 0.10.1 for the correction", "known_error": "Only two deep acceptors' levels were checked, which were 0.06 and 0.13 eV deeper than measured; it binds localised holes less deeply than our study in r²SCAN, by up to 2 eV in the widest gaps."}, "notes": ["Charges from +3 to −1 were calculated, in a supercell of 56 atoms whose images lie 11.1 Å apart. There, at one mean-value k-point, away from Γ, VASP relaxed 15 defect structures with PBEsol, and then, with r²SCAN, the best at each charge that the defect held. A relaxation stops, often at its first step in the second functional, once it is predicted to gain under 4 meV more in the first or 8 meV in the second, and that gain is counted. One that runs out of steps may have up to 50 meV left. The size correction (after Kumagai and Oba) uses a static permittivity of 9.6 to 10.1 by axis.", "Only the nearest neighbours are listed, so longer bonds may be left out.", "The remaining notes are on the crystal's structure and ground state.", "The gap in r²SCAN is typically 20 to 30% too narrow, by our tests."], "caution": "Some of these results are doubtful; see the notes after them.", "values": {"host_band_gap_eV": 2.52, "stable_charges": [0, -1], "further_charges_may_be_stable": true, "transition_levels": [{"charges": "0/-1", "above_valence_band_eV": 0.78, "below_conduction_band_eV": 1.74}]}, "structure": {"cell": {"a": 5.569, "c": 10.929}, "sites": [["Zn", "2a", 0, 0, 0], ["Ga", "2b", 0, 0, 0.5], ["Ga", "2c", 0, 0.5, 0.25], ["Se", "8g", 0.2362, 0.257, 0.6322]], "relaxed_in": "r²SCAN", "starting_structure": "a calculated one from the Materials Project"}, "ground_state": {"method": "r²SCAN", "program": "our DFT code", "energy_above_hull_meV_per_atom": 0, "magnetic_order": "none"}, "notes_on_the_results": {"notes": ["VASP then ran HSE06 on three of the defect's structures and on the perfect cell, with the atoms held. Those are the states that were stable in r²SCAN or might become so, and the hybrid hasn't tested any other charge. The valence-band top is the perfect cell's highest level, moved by r²SCAN's step from its k-point to the true top, and the gap of 2.5 eV is HSE06's by our DFT code.", "As the Fermi level rises through the gap, the defect's charge goes from 0 to −1. (0/−1) lies 0.78 eV above the valence-band top and 1.74 eV below the conduction-band bottom. No positive state was found to be stable in the gap (but no starting structure put a second hole into the first one's distortion).", "Counting from the valence-band top, the study from r²SCAN's energies, in the same gap, has (0/−1) at 0.85 eV. That study's energy at a charge of 0 isn't plain r²SCAN's, whose self-interaction tends to spread a carrier. The trapped hole's energy is taken from its orbital, as calculated in the same structure without that carrier.", "At a charge of −1, it has 2 Ga at 1.87 Å and 1 Zn at 1.94 Å, where Se had 2 Ga at 2.42 Å and 1 Zn at 2.47 Å, and lies 0.5 Å off the site. At a charge of 0, with one unpaired electron and 77% of the atoms' spin on one N, it has 2 Ga at 1.95 Å and 1 Zn at 2.00 Å, where Se had 2 Ga at 2.42 Å and 1 Zn at 2.47 Å, and lies 0.7 Å off the site.", "With self-interaction taken out, the study in r²SCAN traps a hole 0.85 eV from the valence-band top, at a charge of 0. Methods can differ by half an eV or more on such a carrier, even on one structure.", "HSE06 often makes so wide a gap too narrow, by a few tenths of an eV or, in the widest, by over 2 eV, so levels may lie further from one edge or both than is given, and one just inside the true gap may be missed."]}, "run_times": {"this_property": ["Our DFT code, r²SCAN single point (7 atoms, 4×4×4 k-mesh): 7 s on 4 vCPUs (AMD EPYC).", "Our DFT code, HSE06 single point with band energies (7 atoms, 4×4×4 k-mesh, bands at 2 k-points): 37 s on 16 vCPUs (AMD EPYC).", "Our DFT code, r²SCAN single point with band energies (7 atoms, 128 k-points, bands at 4 k-points): 13 s on 4 vCPUs (AMD EPYC).", "Our DFT code, r²SCAN DFPT Γ-point phonons, permittivity and Born charges with their ground state (7 atoms, 5×5×5 k-mesh, further k-points of its own for the field's response): 41 s on 16 vCPUs (AMD EPYC).", "pydefect, finite-size charge corrections, 24 runs: 2 to 5 s each on 4 vCPUs, summing to 61 s.", "Its runs, timed or not, include those on the perfect crystal, and the semilocal search for the defect's structures."]}}